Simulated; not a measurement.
{"formula": "HgGa4P4Se", "space_group": "R3m", "property": "orbital make-up of the electronic states", "method": {"name": "r²SCAN, with Löwdin's projections of the states", "program": "our DFT code", "known_error": "In our tests on 61 crystals, our DFT code and VASP agreed within 0.05 eV on a centre and 1 point on a share nine times in ten, but another choice of orbitals often changes a share by 10 to 60% of itself, and typically moves a centre by 0.1 eV, or by 0.3 for an early metal's d and 0.7 for a metal's p."}, "notes": ["Our DFT code projects the states on free atoms' orbitals, made orthogonal by Löwdin's method, and our own script averages over energy, so counts and shares are approximate.", "A shell's centre is the mean energy of the middle 80% of its filled states, over all its element's atoms, and its marks are the means around their 10% and 90% points. Its count includes its share of the bonds, so a formally empty shell has one too.", "Energies are from the valence-band top, and states are counted down to −17 eV. A shell may have gaps between its marks, so its centre is a mean and needn't be a level. Weight in a distant band can pull a mark far out, and the centre too.", "The shares of the highest filled and the lowest empty state are means over any states that are degenerate with them. Those within 0.3 eV can differ, since a flatter band nearby can outweigh that state.", "The rest of the states lies in shells that aren't named, such as most elements' outer s, or in no orbital, as between the atoms. At the lowest empty state it is so large that the named shells are a poor description. Most metals' empty p shells aren't projected on, so their neighbours' counts and shares take in part of that weight.", "These states are calculated without spin–orbit coupling, which would split Hg 5d and Se 4p.", "The remaining notes are on the crystal's structure and ground state.", "With spin–orbit coupling a gap in r²SCAN is usually too narrow, so it needn't be nearer the real one than the gap without."], "caution": "The crystal's structure or ground state is in some doubt; see the notes after the results.", "structure": {"cell": {"a": 3.904, "c": 49.27}, "sites": [["Hg", "3a", 0, 0, 0], ["Ga", "3a", 0, 0, 0.1919], ["Ga", "3a", 0, 0, 0.398], ["Ga", "3a", 0, 0, 0.5885], ["Ga", "3a", 0, 0, 0.795], ["P", "3a", 0, 0, 0.0494], ["P", "3a", 0, 0, 0.2399], ["P", "3a", 0, 0, 0.4461], ["P", "3a", 0, 0, 0.843], ["Se", "3a", 0, 0, 0.6374]], "relaxed_in": "r²SCAN", "starting_structure": "a calculated one, made by putting other elements into a structure from the Materials Project or the Crystallography Open Database and relaxing it with the learned potential PET-OMat"}, "values": {"filled_shells": {"Hg 5d": {"electrons_per_atom": 9.9, "centre_eV": -7.1, "lower_mark_eV": -7.6, "upper_mark_eV": -5.7}, "Ga 4s": {"electrons_per_atom": 1.0, "centre_eV": -7.54, "lower_mark_eV": -12.2, "upper_mark_eV": -4.0}, "Ga 4p": {"electrons_per_atom": 1.8, "centre_eV": null, "lower_mark_eV": null, "upper_mark_eV": -1.8}, "P 3p": {"electrons_per_atom": 3.8, "centre_eV": -3.43, "lower_mark_eV": -6.9, "upper_mark_eV": -1.4}, "Se 4p": {"electrons_per_atom": 4.9, "centre_eV": -2.69, "lower_mark_eV": -6.6, "upper_mark_eV": -0.6}}, "shares_within_0.3_eV_of_the_valence_band_top_percent": {"Se 4p": 75, "P 3p": 16, "Hg 5d": 5, "Ga 4p": 2, "the rest": 2}, "shares_within_0.3_eV_of_the_conduction_band_bottom_percent": {"Ga 4s": 27, "Ga 4p": 19, "P 3p": 11, "Se 4p": 3, "Hg 5d": 1, "the rest": 39}, "shares_of_the_highest_filled_state_percent": {"Se 4p": 72, "P 3p": 20, "Hg 5d": 5, "Ga 4p": 1, "the rest": 1}, "shares_of_the_lowest_empty_state_percent": {"Ga 4s": 33, "P 3p": 7, "Ga 4p": 1, "Hg 5d": 1, "the rest": 57}}, "ground_state": {"method": "r²SCAN", "program": "our DFT code", "energy_above_hull_meV_per_atom": 29, "magnetic_order": "none"}, "notes_on_the_results": {"notes": ["Part of Ga 4p lies far down, among the s bands, which pull its lower mark down to −11.6 eV, and can pull its centre too, which comes out at −5.14 eV, so neither is given as a value.", "The remaining notes are on the crystal's structure and ground state.", "Without spin–orbit coupling, a narrow gap in r²SCAN of a compound of Sb, Te, Hg or Tl can be too wide as well as too narrow."]}, "run_times": {"this_property": ["Our DFT code, r²SCAN single point with density of states (10 atoms, 8×8×8 k-mesh, 17×17×17 k-mesh for the density of states): 42 s on 16 vCPUs (AMD EPYC)."]}}